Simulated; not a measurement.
{"formula": "BaP4Te2", "space_group": "Pnma", "property": "surface energy and band edges", "of": {"face": "(1 0 1)", "termination": "half a plane of Te, with Ba at 0.42 Å beneath it as cut"}, "method": {"name": "r²SCAN+rVV10 on a slab, with HSE06 for the band edges that are marked so", "program": "dft", "known_error": "In our tests on ten faces, ionisation energies were on average 0.4 eV off in HSE06 and 0.8 in r²SCAN, and up to 1.1 and 1.7 too low (MgO), and seven faces' affinities 0.3 and 0.4 eV off on average, and up to 0.9 and 1.2; the surface energy is untested."}, "notes": ["The cut leaves half of one plane on each side, and a face that ends in a whole plane can have very different values.", "The cut breaks 8.5 Ba–Te (3.74 to 3.85 Å) and 5.1 Ba–P (3.27 to 3.42 Å) bonds per nm², for the two new faces together.", "The slab is bare and stoichiometric. A learned potential (PET-OMat) chose its cut and starting positions, from which r²SCAN+rVV10 relaxed it, with its middle held. A reconstruction may have been missed.", "The values leave out spin–orbit coupling.", "The remaining notes are on the crystal's structure and ground state.", "The gap in r²SCAN+rVV10 is typically 20 to 30% too narrow, by our tests."], "values": {"surface_energy_J_per_m2": 0.41, "ionisation_energy_eV": 4.67, "electron_affinity_eV": 3.37, "ionisation_energy_hse06_eV": 4.87, "electron_affinity_hse06_eV": 3.16, "gap_at_face_eV": 1.3, "tensile_surface_stress_averaged_over_directions_N_per_m": 0.1, "outer_atoms_move_out_from_slab_middle_A": {"Te": 0.0}}, "structure": {"cell": {"a": 16.564, "b": 6.498, "c": 7.095}, "sites": [["Ba", "4c", 0.1621, 0.25, 0.1003], ["P", "4c", 0.0967, 0.25, 0.6659], ["P", "4c", 0.3785, 0.25, 0.1206], ["P", "8d", 0.0651, 0.0063, 0.4619], ["Te", "4c", 0.2473, 0.25, 0.5952], ["Te", "4c", 0.4373, 0.25, 0.4404]], "relaxed_in": "r²SCAN+rVV10", "starting_structure": "a measured one from the Crystallography Open Database", "slab": {"atoms": 84, "thickness_A": 19.6, "surface_cell": {"a": 6.5, "b": 18.02, "gamma": 90.0}}}, "ground_state": {"method": "r²SCAN+rVV10", "program": "dft", "energy_above_hull_meV_per_atom": 0, "magnetic_order": "none"}, "notes_on_the_results": {"notes": ["Another cut of this face gives 0.45 J/m²."]}, "run_times": {"this_property": ["The learned potential PET-OMat, first guess at the structure, which DFT may not use (28 atoms): 14 s on 4 vCPUs (Intel Xeon).", "The learned potential PET-OMat, screening and relaxations of candidate slabs, 3 runs (at most 128 atoms): from 49 s (1 face) to 6.4 min (14 faces) on 16 vCPUs (AMD EPYC), summing to 8.8 min.", "r²SCAN+rVV10 relaxation in a fixed cell, 10 runs (cell with vacuum): from 36 s (28 atoms, 9 k-points, 7 steps) to 91 s (84 atoms, 3 k-points, 7 steps) on 16 vCPUs (AMD EPYC), summing to 10 min.", "r²SCAN+rVV10 single point, 16 runs: from 14 s (28 atoms, 32 k-points) to 99 s (84 atoms, 8 k-points, cell with vacuum) on 16 vCPUs (AMD EPYC), summing to 12 min.", "r²SCAN+rVV10 single point, 2 runs (28 atoms): 26 s (4 k-points, cell with vacuum) and 39 s (24 k-points) on 4 vCPUs (AMD EPYC).", "r²SCAN+rVV10 single point with band energies, 6 runs: from 16 s (28 atoms, 30 k-points, bands at 1 k-point) to 4.0 min (84 atoms, 8 k-points, bands at 14 k-points, cell with vacuum) on 16 vCPUs (AMD EPYC), summing to 13 min.", "r²SCAN+rVV10 single point with band energies (28 atoms, 12 k-points, bands at 1 k-point): 26 s on 4 vCPUs (AMD EPYC).", "HSE06 single point with band energies (28 atoms, 18 k-points, bands at 3 k-points): 44 s on 32 vCPUs (AMD EPYC).", "HSE06 single point, 2 runs (56 atoms, 2 k-points, cell with vacuum): 22 to 38 min each on 32 vCPUs (AMD EPYC).", "HSE06 single point, 3 runs (cell with vacuum): from 6.3 min (28 atoms, 4 k-points) to 18 min (56 atoms, 2 k-points) on 16 vCPUs (AMD EPYC), summing to 40 min.", "Together these used 55 vCPU-hours.", "These runs were for 5 cuts of its faces together."]}}